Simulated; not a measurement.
{"formula": "Rb4CaU3O12", "space_group": "Im-3m", "property": "refractive index and optical absorption", "method": {"name": "r²SCAN with spin–orbit coupling, by independent particles, with the shift that would give HSE06's gap without the coupling, and without excitons, local fields or phonons", "program": "dft", "known_error": "In our tests it missed 15 measured gaps of compounds of Tl, Pb or Bi by 0.4 eV on average, mostly too low, and eight refractive indices were 4% too high."}, "notes": ["Each transition is smeared by 0.1 eV, which limits how well an onset is placed.", "The remaining notes are on the crystal's structure and ground state.", "Where empty 5f levels set the gap, that in r²SCAN can be far narrower than a hybrid functional's, and we haven't tested it against measurement.", "With spin–orbit coupling a gap in r²SCAN is usually too narrow, so it needn't be nearer the real one than the gap without."], "caution": "Some of these results are doubtful; see the notes after them.", "values": {"refractive_index_at_long_wavelengths": 1.98, "electronic_permittivity": 3.91, "refractive_index_at_589_nm": 2.03, "abbe_number": 22, "onset_of_direct_absorption_at_1_per_μm_eV": 3.54, "onset_above_band_gap_eV": 0.19, "onset_of_direct_absorption_at_10_per_μm_eV": 4.16, "direct_absorption_at_589_nm_per_μm": 0, "efficiency_of_an_ideal_solar_cell_0.5_μm_thick_by_direct_absorption_percent": 1.2}, "structure": {"cell": {"a": 8.678}, "sites": [["Rb", "8c", 0.25, 0.25, 0.25], ["Ca", "2a", 0, 0, 0], ["U", "6b", 0, 0.5, 0.5], ["O", "12d", 0.25, 0, 0.5], ["O", "12e", 0.2753, 0, 0]], "relaxed_in": "r²SCAN", "starting_structure": "a calculated one from the Alexandria database"}, "ground_state": {"method": "r²SCAN", "program": "dft", "energy_above_hull_meV_per_atom": 0, "magnetic_order": "none"}, "notes_on_the_results": {"notes": ["Every transition is moved up by 1.53 eV, which without the coupling would make the least direct gap 3.94 eV, as in HSE06. The coupling narrows r²SCAN's least direct gap by 0.59 eV, to 1.81 eV, which the shift makes 3.35 eV. It narrows r²SCAN's band gap by 0.59 eV, and the same change turns the 3.94 eV in HSE06 into 3.34 eV. The calculated cell is nearly 4 copies of a smaller one, whose bands it folds together, so the least direct gap here may be an indirect gap of that smaller cell.", "Up to 10 eV, the mean ε₂, smoothed by 0.1 eV, has peaks of 3.0 at 5.8 eV, 3.0 at 6.5 eV, 3.2 at 8.0 eV and 3.6 at 9.3 eV.", "Without the coupling, by the same functional and shift, absorption would reach 1 per μm at 4.11 eV, which is 0.17 eV above its band gap of 3.94 eV; the index at 589 nm would be 2.04; the Abbe number would be 23.0; a film's efficiency would be 0.0%.", "With an empty 5f shell, the real absorption can begin far under HSE06's gap. UO₃'s begins about 1 eV under it (Wei et al., Chem. Sci. 16, 6744, 2025), and uranyl salts absorb from 2.5 eV (Skrodzki et al., Sci. Rep. 8, 11629, 2018), though our HSE06 gives UO₂F₂ a gap of 5.0 eV. r²SCAN misplaces the f levels of uranium, so the transitions from or to them are unreliable.", "HSE06's own gap with the coupling is 3.17 eV, where this spectrum takes 3.34."]}, "run_times": {"this_property": ["HSE06 single point with band energies (20 atoms, 3×3×3 k-mesh, bands at 3 k-points): 91 s on 16 vCPUs (Intel Xeon).", "r²SCAN+SOC single point with band energies (20 atoms, 3×3×3 k-mesh, with a search for the band edges over many further k-points): 13 s on 16 vCPUs (Intel Xeon).", "r²SCAN+SOC single point with independent-particle optics (20 atoms, 4×4×4 k-mesh, 24×24×24 k-mesh for the optics, 216 empty bands): 82 min on 32 vCPUs (Intel Xeon).", "r²SCAN single point with independent-particle optics (20 atoms, 4×4×4 k-mesh, 24×24×24 k-mesh for the optics, 188 bands): 4.5 min on 16 vCPUs (Intel Xeon).", "r²SCAN single point with independent-particle optics (20 atoms, 4×4×4 k-mesh, 188 bands, k·p interpolation between the k-points): 1.8 min on 4 vCPUs (Intel Xeon).", "Together these used 46 vCPU-hours."]}}